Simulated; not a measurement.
{"formula": "C15H17NO4", "space_group": "P-1", "property": "band gap", "method": {"name": "HSE06, without phonons or spin–orbit coupling, but for the values that name the coupling", "program": "dft", "known_error": ""}, "notes": ["HSE06's band edges were sought on its k-mesh, at points where the ground state's bands lie at or near their edges, and where its own levels pointed to a narrower gap. So a place that symmetry doesn't fix is usually taken from those bands, and is only rough.", "Coordinates of k are in the reciprocal axes of the conventional cell."], "structure": {"cell": {"a": 8.094, "b": 8.578, "c": 10.367, "alpha": 85.43, "beta": 77.3, "gamma": 63.96}, "sites": [["C", "2i", 0.0235, 0.0125, 0.2156], ["C", "2i", 0.0307, 0.894, 0.666], ["C", "2i", 0.0494, 0.4542, 0.7644], ["C", "2i", 0.1072, 0.0239, 0.8271], ["C", "2i", 0.1066, 0.1452, 0.3852], ["C", "2i", 0.1502, 0.522, 0.2285], ["C", "2i", 0.2143, 0.8358, 0.593], ["C", "2i", 0.2619, 0.459, 0.0911], ["C", "2i", 0.2758, 0.5729, 0.9902], ["C", "2i", 0.288, 0.9727, 0.7522], ["C", "2i", 0.3434, 0.8771, 0.6346], ["C", "2i", 0.3504, 0.2819, 0.0608], ["C", "2i", 0.3734, 0.5129, 0.863], ["C", "2i", 0.45, 0.2193, 0.934], ["C", "2i", 0.4591, 0.3355, 0.8338], ["H", "2i", 0.0481, 0.5717, 0.7989], ["H", "2i", 0.0691, 0.0937, 0.9198], ["H", "2i", 0.1198, 0.3489, 0.8276], ["H", "2i", 0.1247, 0.5298, 0.5749], ["H", "2i", 0.1439, 0.329, 0.5761], ["H", "2i", 0.1654, 0.9699, 0.1581], ["H", "2i", 0.1487, 0.6443, 0.2531], ["H", "2i", 0.2135, 0.4266, 0.3009], ["H", "2i", 0.2139, 0.7111, 0.0113], ["H", "2i", 0.2559, 0.7618, 0.5022], ["H", "2i", 0.3073, 0.3657, 0.6269], ["H", "2i", 0.3412, 0.192, 0.1388], ["H", "2i", 0.3881, 1.0038, 0.7852], ["H", "2i", 0.3845, 0.6023, 0.7853], ["H", "2i", 0.3892, 0.845, 0.3033], ["H", "2i", 0.4082, 0.1304, 0.4021], ["H", "2i", 0.4804, 0.9188, 0.088], ["O", "2i", 0.0421, 0.2646, 0.4714], ["O", "2i", 0.2811, 0.0588, 0.339], ["O", "2i", 0.4568, 0.7164, 0.2941], ["O", "2i", 0.481, 0.1785, 0.4389], ["N", "2i", 0.1663, 0.4154, 0.6275]], "relaxed_in": "r²SCAN+rVV10", "starting_structure": "a measured one from the Crystallography Open Database"}, "values": {"band_gap_eV": 3.9, "gap_type": "indirect", "valence_top_at": "zone-boundary point k = (0, 0.5, −0.5)", "conduction_bottom_at": "zone-boundary point k = (0.5, 0, 0.5)", "least_direct_gap_eV": 4.0, "least_direct_gap_at": "near k = (0.33, 0, 0.42)", "band_gap_with_spin_orbit_eV": 3.9}, "ground_state": {"method": "r²SCAN+rVV10", "program": "dft", "energy_above_hull_meV_per_atom": 139, "band_gap_eV": 3.09, "magnetic_order": "none"}, "notes_on_the_results": {"notes": ["Spin–orbit coupling doesn't change the gap in r²SCAN on this structure, and so is taken not to change HSE06's."]}, "run_times": {"this_property": ["HSE06 single point with band energies (74 atoms, 12 k-points, bands at 7 k-points): 59 s on 32 vCPUs (Intel Xeon).", "r²SCAN single point, 2 runs (74 atoms): 11 s (18 k-points) and 48 s (75 k-points) on 16 vCPUs (Intel Xeon).", "r²SCAN single point with band energies, 3 runs (74 atoms, 18 k-points): from 19 s (bands at 15 k-points) to 56 s (bands at 98 k-points) on 16 vCPUs (Intel Xeon), summing to 1.8 min.", "r²SCAN+SOC single point with band energies (74 atoms, 18 k-points, with a search for the band edges over many further k-points): 46 s on 16 vCPUs (Intel Xeon).", "Together these used 88 vCPU-minutes.", "Of these, the runs added for a study of the band edges with spin–orbit coupling (methods run: r²SCAN, r²SCAN+SOC) used 57 vCPU-minutes.", "A calculation may also rest on runs that weren't added for it."]}}